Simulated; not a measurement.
{"formula": "CaLaAg4", "space_group": "Imm2", "property": "orbital make-up of the electronic states", "method": {"name": "r²SCAN, with Löwdin's projections of the states", "program": "our DFT code", "known_error": "In our tests on 61 crystals, our DFT code and VASP agreed within 0.05 eV on a centre and 1 point on a share nine times in ten, but another choice of orbitals often changes a share by 10 to 60% of itself, and typically moves a centre by 0.1 eV, or by 0.3 for an early metal's d and 0.7 for a metal's p."}, "notes": ["Our DFT code projects the states on free atoms' orbitals, made orthogonal by Löwdin's method, and our own script averages over energy, so counts and shares are approximate.", "A shell's centre is the mean energy of the middle 80% of its filled states, over all its element's atoms, and its marks are the means around their 10% and 90% points. Its count includes its share of the bonds, so a formally empty shell has one too.", "Energies are from the Fermi level, and states are counted down to −12 eV, or −17 for La 5d. A shell may have gaps between its marks, so its centre is a mean and needn't be a level. Weight in a distant band can pull a mark far out, and the centre too.", "Densities of states are of both spins, and are converged to about 5%, except beside narrow peaks and in dips. Those at the Fermi level are averaged over about 0.1 eV, so beside a steep edge they take in its tail.", "The rest of the states lies in shells that aren't named, such as most elements' outer s, or in no orbital, as between the atoms. Most metals' empty p shells aren't projected on, so their neighbours' counts and shares take in part of that weight.", "The empty d shell of Ca is projected on for the shares, and not for the counts.", "The d shells of Ca and La are wide enough to take in part of the neighbours' states, so their weight in the filled states and at the Fermi level can be too high.", "The f shell of La is empty in the free atom, so its count is mixed in from other states, and its weight in the filled states and at the Fermi level depends much on the projection."], "structure": {"cell": {"a": 4.775, "b": 7.388, "c": 8.086}, "sites": [["Ca", "2a", 0, 0, 0], ["La", "2b", 0, 0.5, 0.088], ["Ag", "4d", 0, 0.198, 0.3779], ["Ag", "4d", 0, 0.3007, 0.7067]], "relaxed_in": "r²SCAN", "starting_structure": "a calculated one from the Open Quantum Materials Database"}, "values": {"filled_shells": {"La 5d": {"electrons_per_atom": 2.4, "centre_eV": -2.12, "lower_mark_eV": -5.5, "upper_mark_eV": -0.2}, "La 4f": {"electrons_per_atom": 0.1, "centre_eV": -1.96, "lower_mark_eV": -5.6, "upper_mark_eV": -0.1}, "Ag 4d": {"electrons_per_atom": 9.8, "centre_eV": -5.09, "lower_mark_eV": -5.9, "upper_mark_eV": -4.1}}, "states_at_the_fermi_level_per_eV_per_atom": 0.57, "mean_states_per_eV_per_atom_in_ranges_from_the_fermi_level": {"−1.5 to 0 eV": 0.37, "−0.3 to 0 eV": 0.47, "0 to 0.3 eV": 0.7, "0 to 1.5 eV": 0.84}, "shares_at_the_fermi_level_percent": {"La 5d": 40, "Ca 3d": 13, "La 4f": 4, "Ag 4d": 4, "the rest": 39}, "states_at_the_fermi_level_per_eV_per_atom_of_its_element": {"Ca 3d": 0.44, "La 5d": 1.37, "La 4f": 0.14, "Ag 4d": 0.033}}, "ground_state": {"method": "r²SCAN", "program": "our DFT code", "energy_above_hull_meV_per_atom": 0, "magnetic_order": "none"}, "notes_on_the_results": {"notes": ["Within 1.5 eV of the Fermi level the density of states, per eV and atom and averaged over about 0.1 eV, is highest (1.88) at the upper end of that range. Within 1.5 eV of the Fermi level it is lowest (0.26) at the lower end of that range."]}, "run_times": {"this_property": ["Our DFT code, r²SCAN single point with density of states, 2 runs (6 atoms, 9×9×9 k-mesh, 16×16×16 k-mesh for the density of states): 46 to 56 s each on 16 vCPUs (AMD EPYC).", "Of these, the runs added for the analysis of the shells (methods run: r²SCAN) used 12 vCPU-minutes.", "Of these, the runs added for the analysis of the Fermi level (methods run: r²SCAN) used 15 vCPU-minutes.", "A calculation may also rest on runs that weren't added for it."]}}